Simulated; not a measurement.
{"formula": "Ba3Pd3Sn2", "space_group": "Pnma", "property": "orbital make-up of the electronic states", "method": {"name": "r²SCAN, with Löwdin's projections of the states", "program": "our DFT code", "known_error": "In our tests on 61 crystals, our DFT code and VASP agreed within 0.05 eV on a centre and 1 point on a share nine times in ten, but another choice of orbitals often changes a share by 10 to 60% of itself, and typically moves a centre by 0.1 eV, or by 0.3 for an early metal's d and 0.7 for a metal's p."}, "notes": ["Our DFT code projects the states on free atoms' orbitals, made orthogonal by Löwdin's method, and our own script averages over energy, so counts and shares are approximate.", "A shell's centre is the mean energy of the middle 80% of its filled states, over all its element's atoms, and its marks are the means around their 10% and 90% points. Its count includes its share of the bonds, so a formally empty shell has one too.", "Energies are from the Fermi level, and states are counted down to −12 eV, or −17 for Ba 5p, Sn 5s and Sn 5p. A shell may have gaps between its marks, so its centre is a mean and needn't be a level. Weight in a distant band can pull a mark far out, and the centre too.", "Densities of states are of both spins, and are converged to about 5%, except beside narrow peaks and in dips. Those at the Fermi level are averaged over about 0.1 eV, so beside a steep edge they take in its tail.", "The rest of the states lies in shells that aren't named, such as most elements' outer s, or in no orbital, as between the atoms. Most metals' empty p shells aren't projected on, so their neighbours' counts and shares take in part of that weight.", "The empty d shell of Ba is projected on for the shares, and not for the counts.", "The d shell of Ba is wide enough to take in part of the neighbours' states, so its weight at the Fermi level can be too high.", "These states are calculated without spin–orbit coupling, which would split Ba 5p and Sn 5p."], "values": {"filled_shells": {"Ba 5p": {"electrons_per_atom": 6.0, "centre_eV": -14.11, "lower_mark_eV": -14.4, "upper_mark_eV": -13.9}, "Pd 4d": {"electrons_per_atom": 9.5, "centre_eV": -2.95, "lower_mark_eV": -3.9, "upper_mark_eV": -2.2}, "Sn 5s": {"electrons_per_atom": 1.6, "centre_eV": -7.37, "lower_mark_eV": -8.1, "upper_mark_eV": -2.8}, "Sn 5p": {"electrons_per_atom": 3.4, "centre_eV": -2.21, "lower_mark_eV": -4.3, "upper_mark_eV": -0.4}}, "states_at_the_fermi_level_per_eV_per_atom": 0.47, "mean_states_per_eV_per_atom_in_ranges_from_the_fermi_level": {"−1.5 to 0 eV": 0.49, "−0.3 to 0 eV": 0.42, "0 to 0.3 eV": 0.56, "0 to 1.5 eV": 0.66}, "shares_at_the_fermi_level_percent": {"Ba 5d": 40, "Sn 5p": 28, "Pd 4d": 13, "Sn 5s": 1, "the rest": 18}, "states_at_the_fermi_level_per_eV_per_atom_of_its_element": {"Ba 5d": 0.5, "Pd 4d": 0.16, "Sn 5s": 0.026, "Sn 5p": 0.52}}, "structure": {"cell": {"a": 8.649, "b": 16.049, "c": 6.941}, "sites": [["Ba", "4c", 0.1246, 0.25, 0.1211], ["Ba", "8d", 0.0158, 0.6041, 0.3498], ["Pd", "4c", 0.2858, 0.25, 0.5323], ["Pd", "8d", 0.1268, 0.0411, 0.1034], ["Sn", "8d", 0.1706, 0.5899, 0.8673]], "relaxed_in": "r²SCAN", "starting_structure": "a calculated one from the Alexandria database"}, "ground_state": {"method": "r²SCAN", "program": "our DFT code", "energy_above_hull_meV_per_atom": 26, "magnetic_order": "none"}, "notes_on_the_results": {"notes": ["Within 1.5 eV of the Fermi level the density of states, per eV and atom and averaged over about 0.1 eV, is highest (0.95) at +1.40 eV. Within 1.5 eV of the Fermi level it is lowest (0.24) at the lower end of that range."]}, "run_times": {"this_property": ["Our DFT code, r²SCAN single point with density of states, 2 runs (32 atoms, 60 k-points, 320-point k-mesh for the density of states): 2.4 to 6.2 min each on 16 vCPUs.", "Of these, the runs added for the analysis of the shells (methods run: r²SCAN) used 99 vCPU-minutes.", "Of these, the runs added for the analysis of the Fermi level (methods run: r²SCAN) used 38 vCPU-minutes.", "A calculation may also rest on runs that weren't added for it."]}}